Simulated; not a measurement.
{"guest": "Zr", "face": "NiAl(110)", "about": "Zr in place of Ni, from the face inwards. That bears on whether it gathers at the face of a growing film of NiAl, or is buried in it. The face was cut from the crystal with a = 2.88 Å, with Al and Ni outermost.", "method": "Plane-wave PAW DFT in VASP 6.6.1, with its usual datasets at 450 eV. rev-vdW-DF2 made the structures, from the proposals of the learned potential PET-MAD. RPBE, BEEF-vdW and r²SCAN+rVV10 are single points on those, with all lengths scaled to each one's own lattice. The face is an ideal one, in a small cell with no other defect, and energies are electronic unless they say otherwise. The slab is Al36Ni36, 10.3 Å thick with its lowest 24 atoms held, in a cell of 0.70 nm² by 23.7 Å. Its k-mesh is 3×3 for structures and 4×4 shifted for energies, which are extrapolated from a Gaussian smearing of 0.2 eV, and have a dipole correction. The slab's runs have no spin, and each state was tested for a magnet from one start in rev-vdW-DF2. Against rev-vdW-DF2's, lengths are +1.3% in RPBE, +0.7% in BEEF-vdW, -0.7% in r²SCAN+rVV10. The guest is counted from solid Zr, and the atom that it replaces from ferromagnetic solid Ni, which needn't be in equilibrium with this compound.", "search": "One Ni atom was replaced in each of 3 of its planes. At each site, PET-MAD relaxed 32 starts up to 1.5 Å off the site, and DFT the lowest one or two that stayed within 2.4 Å of it and left the other atoms on theirs. Any structure in which whole planes of the film had slid was set aside, even if lower, since these values are for the unfaulted film. The guest may be lower between the atoms, on top of the face, or where a neighbour has filled the site, none of which is sought here, and nor is any barrier.", "known_errors": ["Our check against measurements, mostly quoted ones, had only lone atoms in pure metals, with no halogen and only two on a lattice site. It added the interstitials' zero-point energies. For the deepest H's energy against the enthalpy of solution in the bulk, in 14 cases (H), rev-vdW-DF2 was off by a mean 0.11 eV (24% of their mean size), and by 21% in the changes between them, which met our mark. The first figure is 42% in RPBE, 52% in BEEF-vdW and 23% in r²SCAN+rVV10. For the face's state against the deepest, beside the enthalpy of segregation, in 15 cases (C, S, Si and H), rev-vdW-DF2 was off by a mean 0.29 eV (23% of their mean size), and by 56% in the changes between them, which missed our mark. The first figure is 25% in RPBE, 25% in BEEF-vdW and 30% in r²SCAN+rVV10. Those on a lattice site were off by 0.70 eV (50%) and 0.75 eV (79%), against measurements that we had marked beforehand as weak.", "In random samples, the differences between a case's states and tops moved by a mean 0.01 eV (1% of their mean size) and at most 0.10 eV, in 174 cases, with two more k-points each way in rev-vdW-DF2. Lone atoms' formation energies then moved by a mean 0.01 eV (1% of their mean size) and at most 0.14 eV, in 171 cases. The Bader charges' grid wasn't tested.", "Our DFT code, a second code with its own datasets, differed on the energies between states and tops by a mean 0.02 eV (1% of their mean size) and at most 0.14 eV, in 122 cases, and in r²SCAN+rVV10 by a mean 0.02 eV (1% of their mean size) and at most 0.15 eV, in 122 cases. It didn't repeat the formation energies.", "On lattice sites, a larger slab moved those differences in rev-vdW-DF2 by a mean 0.11 eV (13% of their mean size) and at most 0.53 eV, in 18 cases, and the formation energies by a mean 0.09 eV (5% of their mean size) and at most 0.59 eV, in 20 cases.", "Between the atoms, a larger slab moved those differences in rev-vdW-DF2 by a mean 0.08 eV (4% of their mean size) and at most 0.37 eV, in 9 cases, and the formation energies by a mean 0.05 eV (4% of their mean size) and at most 0.20 eV, in 9 cases.", "With three times the starts, on the same potential, 1 of 119 states and 1 of 15 tops were new or over 0.05 eV lower."], "sites": [{"site_under_the_outermost_atoms_Å": 0.2, "the_guest_lies": "in the site", "formation_energy_eV": {"rev-vdW-DF2": 1.05, "RPBE": 0.94, "BEEF-vdW": 1.03, "r²SCAN+rVV10": 0.94, "range": "0.11 eV, 11% of their mean size", "signs": "agree"}, "energy_over_that_at_4.2_Å_eV": {"rev-vdW-DF2": -1.44, "RPBE": -1.39, "BEEF-vdW": -1.39, "r²SCAN+rVV10": -1.86, "range": "0.47 eV, 31% of their mean size", "signs": "agree"}, "in_rev-vdW-DF2": {"move_off_the_site_Å": 0.75, "height_over_the_clean_face's_outermost_atoms_Å": 0.55, "nearest_neighbours_Å": {"Al": [2.71, 2.71, 2.75, 2.75, 2.96, 2.96], "Ni": [2.96, 2.96]}, "bader_charge_e": 0.68, "largest_move_of_a_film_atom_Å": 0.2, "it_and_its_neighbours_Å": "Zr 0.00 0.00 0.55; Al 1.48 2.20 -0.02; Al -1.48 -2.20 -0.02; Al -2.59 0.74 -0.02; Al 2.59 -0.75 -0.02; Al 0.48 -1.34 -2.04; Al -0.48 1.34 -2.04; Ni -0.98 2.71 -0.13; Ni 0.98 -2.71 -0.13"}}, {"site_under_the_outermost_atoms_Å": 2.1, "the_guest_lies": "in the site", "formation_energy_eV": {"rev-vdW-DF2": 1.93, "RPBE": 1.91, "BEEF-vdW": 1.96, "r²SCAN+rVV10": 2.16, "range": "0.25 eV, 13% of their mean size", "signs": "agree"}, "energy_over_that_at_4.2_Å_eV": {"rev-vdW-DF2": -0.56, "RPBE": -0.42, "BEEF-vdW": -0.46, "r²SCAN+rVV10": -0.64, "range": "0.22 eV, 42% of their mean size", "signs": "agree"}, "in_rev-vdW-DF2": {"move_off_the_site_Å": 0.48, "height_over_the_clean_face's_outermost_atoms_Å": -1.66, "nearest_neighbours_Å": {"Ni": [2.53, 2.53, 2.9, 2.9], "Al": [2.7, 2.7, 2.73, 2.73, 2.79, 2.79, 2.9, 2.9]}, "bader_charge_e": 0.89, "largest_move_of_a_film_atom_Å": 0.63, "it_and_its_neighbours_Å": "Zr 0.00 0.00 -1.66; Ni -1.88 -0.69 -0.10; Ni 1.88 0.69 -0.10; Al -1.50 -2.18 -2.17; Al 1.50 2.18 -2.17; Al 2.58 -0.73 -2.15; Al -2.58 0.73 -2.15; Al 0.57 -1.54 0.60; Al -0.57 1.54 0.60; Al 0.48 -1.37 -4.17; Al -0.48 1.37 -4.16; Ni 0.97 -2.69 -2.13; Ni -0.97 2.69 -2.13"}}, {"site_under_the_outermost_atoms_Å": 4.2, "the_guest_lies": "in the site", "formation_energy_eV": {"rev-vdW-DF2": 2.49, "RPBE": 2.33, "BEEF-vdW": 2.42, "r²SCAN+rVV10": 2.8, "range": "0.47 eV, 19% of their mean size", "signs": "agree"}, "in_rev-vdW-DF2": {"move_off_the_site_Å": 0.18, "height_over_the_clean_face's_outermost_atoms_Å": -3.97, "nearest_neighbours_Å": {"Al": [2.66, 2.66, 2.7, 2.7, 2.71, 2.71, 2.74, 2.74], "Ni": [2.74, 2.74, 2.88, 2.88, 2.94, 2.94]}, "bader_charge_e": 0.7, "largest_move_of_a_film_atom_Å": 0.39, "it_and_its_neighbours_Å": "Zr 0.00 0.00 -3.97; Al 1.48 2.20 -4.13; Al -1.48 -2.20 -4.14; Al 2.59 -0.75 -4.14; Al -2.59 0.75 -4.14; Al 0.52 -1.47 -1.76; Al -0.52 1.47 -1.76; Ni -1.89 -0.66 -2.10; Ni 1.89 0.66 -2.10; Al 0.51 -1.43 -6.26; Al -0.51 1.43 -6.26; Ni 0.98 -2.70 -4.03; Ni -0.98 2.70 -4.03; Ni 1.88 0.67 -6.14; Ni -1.88 -0.66 -6.14"}}], "run_times": ["rev-vdW-DF2 single points on a crystal at several volumes in VASP, 3 runs (1 to 2 atoms): 289 to 381 s each on 16 vCPUs (AMD EPYC, Intel Xeon).", "RPBE single points on a crystal at several volumes in VASP, 3 runs (1 to 2 atoms): 28 to 52 s each on 16 vCPUs (AMD EPYC, Intel Xeon).", "BEEF-vdW single points on a crystal at several volumes in VASP, 3 runs (1 to 2 atoms): 356 to 385 s each on 16 vCPUs (AMD EPYC, Intel Xeon).", "r²SCAN+rVV10 single points on a crystal at several volumes in VASP, 3 runs (1 to 2 atoms): 86 to 272 s each on 16 vCPUs (AMD EPYC).", "a search with the learned potential PET-MAD, 4 runs (72 atoms): 53 to 82 s each on 16 vCPUs (AMD EPYC).", "rev-vdW-DF2 relaxation of a slab in VASP, with the learned potential PET-MAD choosing the steps, 5 runs (72 atoms): 704 to 2,059 s each on 16 vCPUs (AMD EPYC, Intel Xeon).", "rev-vdW-DF2 single point on a slab in VASP, with Bader's charges by critic2, 4 runs (72 atoms): 453 to 665 s each on 16 vCPUs (AMD EPYC, Intel Xeon).", "RPBE, BEEF-vdW and r²SCAN+rVV10 single points on a slab in VASP, 4 runs (72 atoms): 2,386 to 3,920 s each on 16 vCPUs (AMD EPYC).", "rev-vdW-DF2 test for spin in VASP, 4 runs (72 atoms): 1,270 to 2,871 s each on 16 vCPUs (AMD EPYC, Intel Xeon)."]}